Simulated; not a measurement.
{"material": "amorphous Hf₈₀Si₂₀ oxide", "family": "amorphous high-κ oxides", "design": {"base": "Hf", "second": "Si", "second_percent": 20, "third": null, "third_percent": 0, "fourth": null, "fourth_percent": 0, "nitrogen": 0}, "nominal_atomic_percent": {"Hf": 26.67, "O": 66.67, "Si": 6.67}, "method": "One cell of this glass, which learned potentials quenched from the melt and DFT then relaxed. One cell's values scatter about the glass's. Springs kept the hot anions from pairing. So fast a quench leaves more disorder than a real glass has, and the composition may really crystallise or unmix. VASP then calculated the cells in r²SCAN+rVV10 at one k-point, without spin. A cell counts as relaxed if no force is over 0.15 eV/Å. A learned potential proposes how the ions follow a strain or a field, and directions in which it slides are pinned. That can leave one cell's modulus a fifth too high. The moduli are Voigt's averages, an upper bound. Neighbours are counted within 1.32 times the cation's usual distance to its three nearest anions, and their means are over the cations. The mean bond length averages each kind of bond's median. The formation energy is from the elements' crystals and molecules, whose runs had their own cutoff and k-meshes, with no correction. The electrons' responses are plain r²SCAN's. The spectrum is of independent electrons on a finer mesh, with the empty bands raised by HSE06's shift. Tauc's line is fitted where α is 30,000 to 200,000 per cm, and no gap is given where it ends well below the cells' lowest transitions. The index is at 633 nm, from ε∞ in a finite field, with that spectrum's dispersion.", "check_against_measurements": {"summary": "Against measurements on dense films and bulk glasses of oxides and oxynitrides, this method's mean error, and its root-mean-square error in a change, were: density 1% low and 5% (45 cases); Young's modulus 18% low and 21% (29 cases); index 1% high and 3% (34 cases); dielectric constant κ 3% low and 37% (76 cases); Tauc gap 13% low and 23% (31 cases, and 1 with no value). Over amorphous materials of all sorts, they were 1% high and 2% for 50 bond lengths, and 1% high and 13% for 53 coordination numbers. No formation energy or thermal conductivity was compared.", "properties": {"density": {"bar": "met", "least_change_taken_as_resolved": "12%"}, "Young's modulus": {"bar": "missed, with an error in a change of 21% (23% among films), against a bar of 11% and 64% for predicting no change", "least_change_taken_as_resolved": "26%"}, "refractive index": {"bar": "missed, with an error in a change of 4.1% among films, against a bar of 3.5% and 19% for predicting no change", "least_change_taken_as_resolved": "7%"}, "dielectric constant κ": {"bar": "missed, with an error in a change of 37% (45% among films), against a bar of 15% and 90% for predicting no change", "least_change_taken_as_resolved": "57%"}, "Tauc gap": {"bar": "missed, with an error in a change of 23%, against a bar of 9% and 39% for predicting no change", "least_change_taken_as_resolved": "26%"}, "mean bond length": {"bar": "missed, with an error in a change of 2.7% among films, against a bar of 2% and 22% for predicting no change", "least_change_taken_as_resolved": "4%"}, "mean coordination number": {"bar": "missed, with an error in a change of 13% (15% among films), against a bar of 10% and 69% for predicting no change", "least_change_taken_as_resolved": "17%"}}}, "atoms_in_the_cell": {"Hf": 27, "O": 68, "Si": 7}, "density_g_per_cm3": 7.676, "mean_coordination": 5.618, "mean_bond_length_angstrom": 2.019, "formation_energy_ev_per_atom": -3.536, "failures": ["It gave no elastic constants. They came out unstable, which this method's noise can cause."], "structure_from_the_learned_potential": {"cubic_cell_side_angstrom": 10.991, "positions_angstrom": {"Hf": [[7.761, 5.461, 4.8], [4.213, 10.725, 8.818], [10.736, 8.91, 3.404], [9.276, 6.386, 1.255], [4.334, 3.432, 8.018], [4.875, 3.183, 0.311], [7.211, 8.542, 2.677], [2.109, 6.252, 7.263], [5.284, 0.062, 1.57], [10.752, 1.45, 2.645], [8.711, 0.047, 5.0], [1.949, 9.33, 6.143], [5.738, 2.627, 4.64], [8.176, 3.398, 1.833], [1.866, 3.363, 5.347], [3.433, 8.625, 3.199], [5.603, 6.036, 1.829], [7.666, 4.407, 9.507], [6.876, 1.36, 7.617], [2.993, 1.128, 3.289], [4.645, 6.374, 5.35], [2.207, 10.785, 0.28], [5.398, 10.29, 5.225], [1.263, 1.084, 7.764], [2.379, 5.79, 1.947], [8.156, 0.398, 0.155], [9.642, 8.035, 6.827]], "O": [[3.962, 6.476, 3.341], [0.098, 6.04, 2.492], [10.309, 7.546, 0.052], [1.563, 5.238, 0.235], [2.062, 5.314, 5.558], [5.174, 1.579, 8.873], [7.703, 8.31, 7.399], [9.769, 9.262, 5.286], [9.186, 7.945, 2.689], [4.079, 5.135, 7.022], [9.596, 1.861, 4.521], [2.81, 10.589, 7.449], [4.828, 6.959, 0.255], [9.623, 10.106, 10.974], [3.279, 3.664, 9.913], [5.727, 4.641, 4.528], [9.15, 6.591, 5.534], [5.781, 6.881, 8.8], [1.538, 8.564, 4.252], [4.274, 10.687, 10.899], [3.66, 2.646, 4.541], [5.25, 8.998, 2.269], [3.313, 7.658, 6.502], [6.886, 1.014, 5.502], [8.541, 5.102, 2.906], [0.461, 9.457, 1.636], [4.035, 4.681, 1.414], [0.658, 10.838, 6.333], [9.193, 1.682, 1.232], [6.441, 1.627, 0.532], [1.339, 4.868, 8.549], [4.134, 8.769, 9.254], [7.363, 7.044, 1.129], [10.364, 3.444, 2.313], [8.813, 0.462, 6.962], [1.733, 4.265, 3.202], [6.583, 6.829, 3.566], [0.731, 7.737, 6.97], [2.419, 0.822, 9.551], [5.709, 4.1, 9.533], [5.573, 10.61, 7.212], [7.153, 2.625, 3.255], [7.984, 2.756, 8.618], [8.111, 5.898, 8.308], [3.173, 6.329, 9.323], [1.377, 1.142, 1.565], [2.457, 7.721, 1.746], [9.934, 9.396, 8.294], [7.936, 0.135, 9.157], [10.755, 4.263, 4.735], [6.454, 6.35, 6.289], [4.898, 8.407, 4.836], [8.453, 3.788, 5.828], [7.236, 9.772, 4.32], [1.235, 1.76, 4.084], [8.866, 4.676, 0.153], [5.147, 0.688, 3.618], [10.591, 0.91, 8.873], [4.033, 1.858, 1.618], [0.127, 2.689, 6.548], [5.745, 2.858, 6.702], [2.654, 2.562, 7.115], [1.153, 9.452, 10.259], [7.198, 10.234, 1.408], [3.183, 10.403, 2.144], [6.457, 4.308, 1.086], [9.854, 10.731, 3.26], [3.288, 10.431, 4.746]], "Si": [[2.279, 4.971, 9.844], [4.497, 7.293, 9.709], [0.131, 4.576, 3.18], [9.429, 10.889, 8.4], [9.877, 3.104, 5.557], [10.843, 9.063, 0.14], [6.978, 6.936, 7.732]]}}, "structure_relaxed_by_dft": {"cubic_cell_side_angstrom": 10.971, "positions_angstrom": {"Hf": [[7.704, 5.443, 4.771], [4.186, 10.724, 8.821], [10.736, 8.888, 3.353], [9.248, 6.374, 1.249], [4.334, 3.423, 8.005], [4.875, 3.163, 0.286], [7.195, 8.525, 2.674], [2.117, 6.256, 7.258], [5.286, 0.066, 1.577], [10.745, 1.469, 2.655], [8.72, 0.034, 4.987], [1.94, 9.326, 6.144], [5.73, 2.602, 4.637], [8.179, 3.387, 1.816], [1.881, 3.367, 5.341], [3.424, 8.603, 3.19], [5.601, 6.002, 1.82], [7.665, 4.407, 9.475], [6.868, 1.334, 7.598], [2.988, 1.135, 3.28], [4.586, 6.331, 5.332], [2.184, 10.733, 0.309], [5.397, 10.248, 5.219], [1.243, 1.088, 7.761], [2.384, 5.776, 1.939], [8.149, 0.397, 0.156], [9.619, 8.002, 6.784]], "O": [[3.948, 6.464, 3.304], [0.091, 6.066, 2.518], [10.292, 7.52, 0.038], [1.537, 5.22, 0.238], [2.21, 5.338, 5.51], [5.165, 1.591, 8.889], [7.664, 8.306, 7.329], [9.77, 9.219, 5.233], [9.166, 7.95, 2.652], [4.086, 5.145, 7.068], [9.597, 1.863, 4.529], [2.79, 10.597, 7.435], [4.789, 6.954, 0.272], [9.608, 10.082, 10.894], [3.266, 3.66, 9.881], [5.676, 4.623, 4.515], [9.107, 6.563, 5.494], [5.777, 6.885, 8.801], [1.544, 8.588, 4.239], [4.258, 10.685, 10.897], [3.657, 2.64, 4.536], [5.245, 9.002, 2.283], [3.31, 7.686, 6.548], [6.889, 0.997, 5.486], [8.525, 5.105, 2.893], [0.474, 9.492, 1.576], [4.027, 4.665, 1.384], [0.617, 10.815, 6.338], [9.2, 1.672, 1.24], [6.455, 1.626, 0.536], [1.309, 4.872, 8.52], [4.115, 8.77, 9.249], [7.334, 7.025, 1.121], [10.342, 3.46, 2.344], [8.785, 0.41, 6.954], [1.73, 4.269, 3.2], [6.558, 6.803, 3.552], [0.717, 7.704, 6.922], [2.393, 0.806, 9.555], [5.712, 4.108, 9.508], [5.543, 10.609, 7.201], [7.163, 2.653, 3.272], [7.97, 2.739, 8.608], [8.102, 5.905, 8.272], [3.146, 6.327, 9.312], [1.41, 1.147, 1.601], [2.399, 7.721, 1.754], [9.893, 9.327, 8.288], [7.889, 0.111, 9.141], [10.777, 4.264, 4.771], [6.406, 6.312, 6.277], [4.874, 8.36, 4.832], [8.426, 3.784, 5.815], [7.235, 9.733, 4.321], [1.243, 1.78, 4.1], [8.85, 4.662, 0.153], [5.156, 0.684, 3.62], [10.545, 0.889, 8.865], [4.057, 1.864, 1.632], [0.128, 2.686, 6.569], [5.734, 2.837, 6.686], [2.656, 2.564, 7.102], [1.177, 9.402, 10.185], [7.205, 10.208, 1.415], [3.188, 10.383, 2.152], [6.451, 4.284, 1.066], [9.876, 10.718, 3.253], [3.3, 10.411, 4.75]], "Si": [[2.252, 4.958, 9.821], [4.478, 7.288, 9.697], [0.129, 4.601, 3.205], [9.393, 10.825, 8.405], [9.861, 3.105, 5.574], [10.834, 9.037, 0.081], [6.948, 6.932, 7.699]]}}, "run_times": ["melt and quench on the learned potential PET-MAD-S 1.6, 4 runs (99 to 102 atoms): 4,720 to 8,307 s each on 4 vCPUs (AMD EPYC, Intel Xeon).", "r²SCAN+rVV10 relaxation in VASP, 6 runs (99 to 102 atoms): 295 to 596 s each on 16 vCPUs (AMD EPYC).", "r²SCAN response to a field in VASP, 4 runs (99 to 102 atoms): 1,277 to 1,875 s each on 16 vCPUs (AMD EPYC).", "r²SCAN+rVV10 force constants in VASP, 4 runs (99 to 102 atoms): 483 to 808 s each on 16 vCPUs (AMD EPYC, Intel Xeon).", "r²SCAN+rVV10 elastic constants in VASP, 5 runs (99 to 102 atoms): 859 to 2,600 s each on 16 vCPUs (AMD EPYC, Intel Xeon).", "HSE06 levels in VASP, 4 runs (99 to 102 atoms): 155 to 281 s each on 16 vCPUs (AMD EPYC, Intel Xeon).", "r²SCAN optical spectrum in VASP, 4 runs (99 to 102 atoms): 449 to 771 s each on 16 vCPUs (AMD EPYC, Intel Xeon).", "melt and quench on the learned potential PET-MAD-S 1.6 (with VASP's single points, to correct its pressure), 2 runs (102 atoms): 6,279 to 7,161 s each on 4 vCPUs (AMD EPYC).", "r²SCAN+rVV10 elastic constants in VASP, with no result: 1,302 s on 16 vCPUs (AMD EPYC)."]}